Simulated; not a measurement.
{"formula": "Li3US4", "space_group": "I4/mmm", "property": "relaxed structure and formation energy", "method": {"name": "r²SCAN", "program": "dft", "known_error": "On compounds of Pa to Cm in our tests, with or without rVV10, it missed over 50 measured formation enthalpies by 0.07 to 0.08 eV per atom and 147 volumes by 2.2% on average. Its competing phases and elements may have used any of our builds. Put on one zero, their energies agreed within 0.13 meV per atom in nine of ten, but about one magnetic run in fifty ended in another state."}, "notes": ["A learned potential took the relaxation's first steps, and DFT finished it. No distortion of lower symmetry was looked for, except any that an order of spins or orbitals brings, so the crystal may be unstable against one.", "The values with spin–orbit coupling rest on a further run, with no atom moved and the spins started along c. All the others leave it out. With Pa to Cm we haven't tested the coupling's effect on the formation energy against measurement, and it can differ much between functionals and between programs.", "The hull is built from a list of measured and predicted phases of these elements, in the same method. Most of those were relaxed by a learned potential and then loosely by DFT, which in a few left the potential's cell as it was.", "In our tests the cohesive energies of Th to Cm missed by up to 1 eV per atom.", "A label such as Li1 counts that element's sites, in the structure's order.", "The formation energy is relative to bcc Li, α-U and orthorhombic S₈.", "A partly filled 5f shell has several states in r²SCAN, and a calculation can end in one that is up to 0.1 eV per atom above the lowest, with another gap and another ranking of the magnetic orders.", "The moments on uranium are the spins alone, without the orbital moment, which opposes the spin and is usually as large or larger. The real moments on uranium, and their order, may be quite different, or they may vanish.", "Uranium has no stable isotope, so this crystal is radioactive.", "Its gap is called direct or indirect in the zone of the magnetic cell, which is twice as large as the crystal's primitive cell and folds its bands. r²SCAN puts the filled 5f levels of uranium too high and the empty ones too low, so the real gap may be much wider than r²SCAN's.", "With spin–orbit coupling a gap in r²SCAN is usually too narrow, so it needn't be nearer the real one than the gap without.", "r²SCAN can choose the wrong magnetic order, or give one to a crystal that really has none."], "values": {"formation_energy_eV_per_atom": -1.584, "energy_above_hull_meV_per_atom": 12, "cohesive_energy_eV_per_atom": 4.34, "band_gap_eV": 1.11, "gap_is_direct": true, "least_direct_gap_eV": 1.11, "density_g_per_cm3": 4.29, "volume_Å3_per_atom": 18.74, "magnetic_order": "antiferromagnetic", "kind_of_order_is_decided_in_this_method": true, "net_moment_μB_per_formula_unit": 0.0, "formation_energy_with_spin_orbit_eV_per_atom": -1.593, "band_gap_with_spin_orbit_eV": 0.76, "dimensions_of_bonding": 3, "is_polar": false, "nearest_neighbours_Å": {"U–S": 2.5, "Li–S": 2.62}, "neighbours": {"Li1": "6 S (4 at 2.68 and 2 at 2.73 Å) [LiS₆ octahedron]", "Li2": "6 S (2 at 2.62 and 4 at 2.68 Å) [LiS₆ octahedron]", "U": "6 S (2 at 2.50 and 4 at 2.68 Å) [US₆ octahedron]", "S1": "4 Li (2 at 2.62 and 2 at 2.68 Å) and 2 U at 2.68 Å", "S2": "1 U at 2.50 Å and 5 Li (4 at 2.68 and 1 at 2.73 Å)"}, "shortest_distances_of_other_pairs_Å": {"Li–Li": 3.74, "Li–U": 3.74}, "lowest_mixture_of_other_formulas": [{"formula": "Li4US5", "space_group": "I4/m", "share_of_atoms": 0.625, "formation_energy_eV_per_atom": -1.481, "structure_is_from": "Alexandria"}, {"formula": "Li2US3", "space_group": "C2/m", "share_of_atoms": 0.375, "formation_energy_eV_per_atom": -1.695, "structure_is_from": "the Materials Project"}], "energy_above_that_mixture_meV_per_atom": -23}, "structure": {"cell": {"a": 5.353, "c": 10.463}, "sites": [["Li", "2a", 0, 0, 0], ["Li", "4d", 0, 0.5, 0.25], ["U", "2b", 0, 0, 0.5], ["S", "4c", 0, 0.5, 0], ["S", "4e", 0, 0, 0.2611]], "relaxed_in": "r²SCAN", "before_relaxation": {"source": "a calculated one from the Alexandria database", "space_group": "I4/mmm", "cell": {"a": 5.353, "c": 10.48}, "sites": [["Li", "2a", 0, 0, 0], ["Li", "4d", 0, 0.5, 0.25], ["U", "2b", 0, 0, 0.5], ["S", "4c", 0, 0.5, 0], ["S", "4e", 0, 0, 0.2608]]}}, "notes_on_the_results": {"notes": ["Through its 6 S, Li1 shares edges with 8 Li and 4 U, and corners with 4 Li (Li–S–Li 180°) and 2 U. Through its 6 S, Li2 shares edges with 8 Li and 4 U, and corners with 6 Li (Li–S–Li 175 to 180°). Through its 6 S, U shares edges with 12 Li, and corners with 2 Li and 4 U (U–S–U 180°).", "The crystal lies 12 meV per atom above another structure of this formula, one built by analogy with a form of K₃US₄, in space group P2/c. That structure has a formation energy of −1.596 eV per atom and 19.1 Å³ per atom, and is listed with 16 atoms in its primitive cell. On its own mesh of k-points, that structure's gap is 1.2 eV in r²SCAN (a full calculation may find another magnetic order, and a gap that differs by about 1 eV).", "The relaxed crystal is itself among the listed phases, one from Alexandria."]}, "run_times": {"relaxation_and_ground_state": ["The learned potential PET-OMat, first guess at the structure, which DFT may not use (8 atoms): 8 s on 4 vCPUs (Intel Xeon).", "r²SCAN single point, 7 runs: from 7 s (8 atoms, 147 k-points, light settings) to 20 s (8 atoms, 245 k-points, spin-polarised) on 4 vCPUs (AMD EPYC), summing to 95 s.", "r²SCAN relaxation (8 atoms, 147 k-points, spin-polarised, 6 steps): 42 s on 4 vCPUs (AMD EPYC).", "r²SCAN single point (16 atoms, 64 k-points, spin-polarised, light settings): 18 s on 4 vCPUs (AMD EPYC).", "r²SCAN single point, 2 runs (16 atoms, spin-polarised): 8 s (64 k-points, light settings) and 10 s (128 k-points) on 16 vCPUs (AMD EPYC).", "r²SCAN single point with band energies, 2 runs (16 atoms, 128 k-points, spin-polarised): 14 s (bands at 53 k-points) and 18 s (bands at 42 k-points) on 16 vCPUs (AMD EPYC).", "r²SCAN single point with band energies (16 atoms, 3×3×3 k-mesh, bands at 11 k-points, spin-polarised): 15 s on 4 vCPUs (AMD EPYC).", "r²SCAN+SOC single point with band energies, 2 runs (16 atoms, 3×3×3 k-mesh): 14 s (bands at 11 k-points) and 31 s (with a search for the band edges over many further k-points) on 16 vCPUs.", "Together these used 37 vCPU-minutes."]}}